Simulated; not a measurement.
{"formula": "TaCo3", "space_group": "Pm-3m", "property": "orbital make-up of the electronic states", "method": {"name": "r²SCAN, with Löwdin's projections of the states", "program": "our DFT code", "known_error": "In our tests on 61 crystals, our DFT code and VASP agreed within 0.05 eV on a centre and 1 point on a share nine times in ten, but another choice of orbitals often changes a share by 10 to 60% of itself, and typically moves a centre by 0.1 eV, or by 0.3 for an early metal's d and 0.7 for a metal's p."}, "notes": ["Our DFT code projects the states on free atoms' orbitals, made orthogonal by Löwdin's method, and our own script averages over energy, so counts and shares are approximate.", "A shell's centre is the mean energy of the middle 80% of its filled states, over all its element's atoms, and its marks are the means around their 10% and 90% points. Its count includes its share of the bonds, so a formally empty shell has one too.", "Energies are from the Fermi level, and states are counted down to −12 eV, or −17 for Ta 5d. A shell may have gaps between its marks, so its centre is a mean and needn't be a level. Weight in a distant band can pull a mark far out, and the centre too.", "Densities of states are of both spins, and are converged to about 5%, except beside narrow peaks and in dips. Those at the Fermi level are averaged over about 0.1 eV, so beside a steep edge they take in its tail.", "The rest of the states lies in shells that aren't named, such as most elements' outer s, or in no orbital, as between the atoms. Most metals' empty p shells aren't projected on, so their neighbours' counts and shares take in part of that weight.", "These states are calculated without spin–orbit coupling, which would split Ta 5d.", "The remaining notes are on the crystal's structure and ground state.", "A real form can lie above another if it is made at high pressure or temperature. DFT can also misrank two forms, as r²SCAN puts rutile above anatase, and hcp Co above bcc.", "r²SCAN puts the magnetic metals Cr, Fe and Co too low in energy beside many of their compounds, so one that has been made can seem unstable, most of all where that element is among its competing phases.", "r²SCAN can give a metal moments that are too large, or that the real one lacks, and can choose the wrong order."], "caution": "The crystal's structure or ground state is in some doubt; see the notes after the results.", "values": {"filled_shells": {"Ta 5d": {"electrons_per_atom": 4.1, "centre_eV": -3.36, "lower_mark_eV": -5.1, "upper_mark_eV": -1.2}, "Co 3d": {"electrons_per_atom": 7.9, "centre_eV": -2.01, "lower_mark_eV": -4.0, "upper_mark_eV": -0.5}}, "states_at_the_fermi_level_per_eV_per_atom": 0.67, "mean_states_per_eV_per_atom_in_ranges_from_the_fermi_level": {"−1.5 to 0 eV": 1.67, "−0.3 to 0 eV": 0.98, "0 to 0.3 eV": 0.47, "0 to 1.5 eV": 0.7}, "shares_at_the_fermi_level_percent": {"Co 3d": 89, "Ta 5d": 4, "the rest": 7}, "states_at_the_fermi_level_per_eV_per_atom_of_its_element": {"Ta 5d": 0.11, "Co 3d": 0.79}}, "structure": {"cell": {"a": 3.619}, "sites": [["Ta", "1a", 0, 0, 0], ["Co", "3c", 0, 0.5, 0.5]], "relaxed_in": "r²SCAN", "starting_structure": "a measured one from the Crystallography Open Database"}, "ground_state": {"method": "r²SCAN", "program": "our DFT code", "energy_above_hull_meV_per_atom": 28, "magnetic_order": "ferromagnetic"}, "notes_on_the_results": {"notes": ["Within 1.5 eV of the Fermi level the density of states, per eV and atom and averaged over about 0.1 eV, is highest (2.26) at the lower end of that range. Within 1.5 eV of the Fermi level it is lowest (0.26) at +0.55 eV.", "The remaining notes are on the crystal's structure and ground state.", "Another structure of this formula, a measured one (COD 1538487) in space group R-3m, lies 7 meV per atom below the crystal."]}, "run_times": {"this_property": ["Our DFT code, r²SCAN single point with density of states (4 atoms, 10×10×10 k-mesh, 18×18×18 k-mesh for the density of states, spin-polarised): 21 s on 4 vCPUs (Intel Xeon)."]}}